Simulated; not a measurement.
{"series": "interstitial H in a stack of SiO₂ on strained Si₀.₇₅Ge₀.₂₅(110), by its depth at interface 2, strained Si₀.₇₅Ge₀.₂₅(110) under SiO₂", "what_changes": "its depth, and with it the local bonds and strain, and the potential of any built-in field, which in a glass is an accident of this small cell", "about": "These values are gathered from the members' own records, and the series may have further members that aren't given here. A pair of members is compared in the methods that have both. The methods disagree on it if two put it in opposite orders, each by more than any stated margin, and it's otherwise too close to tell if one is within that margin. Signs are counted likewise. A percentage is null where the mean size is within the margin. Agreement between methods doesn't show that they're right.", "quantities": [{"quantity": "the formation energy of charge −1, in eV, with atoms exchanged with their elements and the Fermi level at the valence edge of Si₀.₇₅Ge₀.₂₅", "methods_and_checks": ["Plane-wave PAW DFT, with waves that fade out about a cutoff of 510 eV and end at 561, the one k-point (¼, ¼, ¼) and 0.01 eV of Gaussian smearing. The meta-GGA r²SCAN and the screened hybrid HSE06 each relaxed all the atoms, at a fixed lattice. Each cell is a periodic stack of 200 to 350 atoms or so, and a charge's images are corrected for in a model of layered dielectrics. Each charge has the lowest form that a search found near that site with the charge kept at the defect. Where a level lies outside the stack's gap, one of its charges is only metastable, and may lie several eV over a form that gives its carrier to the bands. A layer's band edges are calculated apart, in the same functional on a k-mesh, and lined up by the potential at its inner atoms. They are the bulk material's, and lack a thin layer's confinement, though a monolayer's are those of the lone sheet. A crystal's have r²SCAN's shift from spin–orbit coupling, which nothing else has, and a glass's lie in the tails of its bands. Against 10 measured levels of dangling bonds at Si and SiC under SiO₂, HSE06 was 0.58 eV off on average (28% of the gap). That failed our check, as it did no better between like cases than predicting no change. On Si its +1/0 levels were on average 0.31 eV too low (28%), and its 0/−1 levels 0.13 eV too high (12%). On SiC those of a C adatom over a second-layer C, which may not be the measured centre, were 2.01 eV too high (62%). Against 46 measured levels of main-group defects in bulk crystals, placed in the middle of such stacks' channels, HSE06 gave a value for 43, and was 0.13 eV off on average (7% of the gap). That missed our marks, but beat predicting no change between like cases. Against 24 measured levels of transition metals placed likewise, HSE06 was 0.18 eV off on average (13% of the gap). That passed our check. Against 9 measured levels in insulators, which are less surely assigned, HSE06 gave a value for 7, and was 0.54 eV off on average (8% of the insulator's calculated gap), mostly too low. That missed our marks, but beat predicting no change between like cases. Against 36 measured valence offsets at insulators, HSE06 was 0.73 eV off on average (36% of their size), mostly too low. That missed our marks, but beat predicting no change between like cases. HSE06's isotropic hyperfine couplings were a median of 22% from 9 measured ones. That missed our marks, but beat predicting no change between like cases."], "members": [{"member": "5.9 Å into the amorphous SiO₂ from interface 1, strained Si₀.₇₅Ge₀.₂₅(110) under SiO₂ (started beside O201)", "HSE06": 2.76, "HISS": 3.06, "r²SCAN": 2.42}, {"member": "1.8 Å into the amorphous SiO₂ from interface 2, strained Si₀.₇₅Ge₀.₂₅(110) under SiO₂ (started beside O199)", "HSE06": 2.73, "HISS": 3.04, "r²SCAN": 2.39}, {"member": "0.0 Å into the amorphous SiO₂ from interface 2, strained Si₀.₇₅Ge₀.₂₅(110) under SiO₂ (started beside O221)", "note": "In charge −1 the atoms ended in different forms in HSE06 and r²SCAN, so part of their difference is one of structure.", "HSE06": 1.7, "HISS": 1.99, "r²SCAN": 1.42}, {"member": "0.1 Å into the Si₀.₇₅Ge₀.₂₅ from interface 2, strained Si₀.₇₅Ge₀.₂₅(110) under SiO₂ (started beside O188)", "HSE06": 1.81, "HISS": 2.14, "r²SCAN": 1.47}, {"member": "0.1 Å into the Si₀.₇₅Ge₀.₂₅ from interface 2, strained Si₀.₇₅Ge₀.₂₅(110) under SiO₂ (started beside Si22)", "HSE06": 1.81, "HISS": 2.14, "r²SCAN": 1.47}, {"member": "0.1 Å into the Si₀.₇₅Ge₀.₂₅ from interface 2, strained Si₀.₇₅Ge₀.₂₅(110) under SiO₂ (started beside Si11)", "HSE06": 1.72, "HISS": 2.0, "r²SCAN": 1.42}, {"member": "8.5 Å into the Si₀.₇₅Ge₀.₂₅ from interface 2, strained Si₀.₇₅Ge₀.₂₅(110) under SiO₂ (started beside Si60)", "HSE06": 2.03, "HISS": 2.4, "r²SCAN": 1.8}], "agreement": {"margin": 0.05, "all methods": {"on_each_member's_sign": {"agree": 7, "disagree": 0}, "on_each_pair's_order": {"agree": 14, "disagree": 0, "too_close_to_tell": 7}}, "HISS against HSE06": {"on_each_member's_sign": {"agree": 7, "disagree": 0}, "on_each_pair's_order": {"agree": 18, "disagree": 0, "too_close_to_tell": 3}, "mean_difference": 0.316, "mean_absolute_difference_as_percent_of_the_mean_size": 15.2, "mean_absolute_difference_in_changes_between_members_as_percent_of_their_mean_size": 7.0}, "r²SCAN against HSE06": {"on_each_member's_sign": {"agree": 7, "disagree": 0}, "on_each_pair's_order": {"agree": 14, "disagree": 0, "too_close_to_tell": 7}, "mean_difference": -0.31, "mean_absolute_difference_as_percent_of_the_mean_size": 14.9, "mean_absolute_difference_in_changes_between_members_as_percent_of_their_mean_size": 9.0}}}, {"quantity": "the level 0/−1, in eV over the valence edge of Si₀.₇₅Ge₀.₂₅", "methods_and_checks": ["Plane-wave PAW DFT, with waves that fade out about a cutoff of 510 eV and end at 561, the one k-point (¼, ¼, ¼) and 0.01 eV of Gaussian smearing. The meta-GGA r²SCAN and the screened hybrid HSE06 each relaxed all the atoms, at a fixed lattice. Each cell is a periodic stack of 200 to 350 atoms or so, and a charge's images are corrected for in a model of layered dielectrics. Each charge has the lowest form that a search found near that site with the charge kept at the defect. Where a level lies outside the stack's gap, one of its charges is only metastable, and may lie several eV over a form that gives its carrier to the bands. A layer's band edges are calculated apart, in the same functional on a k-mesh, and lined up by the potential at its inner atoms. They are the bulk material's, and lack a thin layer's confinement, though a monolayer's are those of the lone sheet. A crystal's have r²SCAN's shift from spin–orbit coupling, which nothing else has, and a glass's lie in the tails of its bands. Against 10 measured levels of dangling bonds at Si and SiC under SiO₂, HSE06 was 0.58 eV off on average (28% of the gap). That failed our check, as it did no better between like cases than predicting no change. On Si its +1/0 levels were on average 0.31 eV too low (28%), and its 0/−1 levels 0.13 eV too high (12%). On SiC those of a C adatom over a second-layer C, which may not be the measured centre, were 2.01 eV too high (62%). Against 46 measured levels of main-group defects in bulk crystals, placed in the middle of such stacks' channels, HSE06 gave a value for 43, and was 0.13 eV off on average (7% of the gap). That missed our marks, but beat predicting no change between like cases. Against 24 measured levels of transition metals placed likewise, HSE06 was 0.18 eV off on average (13% of the gap). That passed our check. Against 9 measured levels in insulators, which are less surely assigned, HSE06 gave a value for 7, and was 0.54 eV off on average (8% of the insulator's calculated gap), mostly too low. That missed our marks, but beat predicting no change between like cases. Against 36 measured valence offsets at insulators, HSE06 was 0.73 eV off on average (36% of their size), mostly too low. That missed our marks, but beat predicting no change between like cases. HSE06's isotropic hyperfine couplings were a median of 22% from 9 measured ones. That missed our marks, but beat predicting no change between like cases."], "members": [{"member": "in charge 0, 5.2 Å into the amorphous SiO₂ from interface 2, strained Si₀.₇₅Ge₀.₂₅(110) under SiO₂; in charge −1, 5.9 Å into the amorphous SiO₂ from interface 1, strained Si₀.₇₅Ge₀.₂₅(110) under SiO₂ (started beside O201)", "note": "In HSE06 these two charges are never the lowest together.", "HSE06": 0.38, "HISS": 0.7, "TASK": 0.01, "r²SCAN": 0.12}, {"member": "in charge 0, 5.2 Å into the amorphous SiO₂ from interface 2, strained Si₀.₇₅Ge₀.₂₅(110) under SiO₂; in charge −1, 1.8 Å into the amorphous SiO₂ from interface 2, strained Si₀.₇₅Ge₀.₂₅(110) under SiO₂ (started beside O199)", "note": "In HSE06 these two charges are never the lowest together.", "HSE06": 0.35, "TASK": 0.09, "r²SCAN": 0.08}, {"member": "in charge 0, 0.1 Å into the Si₀.₇₅Ge₀.₂₅ from interface 2, strained Si₀.₇₅Ge₀.₂₅(110) under SiO₂; in charge −1, 0.0 Å into the amorphous SiO₂ from interface 2, strained Si₀.₇₅Ge₀.₂₅(110) under SiO₂ (started beside O221)", "note": "In HSE06 these two charges are never the lowest together. In charge −1 the atoms ended in different forms in HSE06 and r²SCAN, so part of their difference is one of structure.", "HSE06": 0.23, "HISS": 0.47, "TASK": 0.12, "r²SCAN": 0.07}, {"member": "in charge 0, 0.1 Å into the Si₀.₇₅Ge₀.₂₅ from interface 2, strained Si₀.₇₅Ge₀.₂₅(110) under SiO₂; in charge −1, 0.1 Å into the Si₀.₇₅Ge₀.₂₅ from interface 2, strained Si₀.₇₅Ge₀.₂₅(110) under SiO₂ (started beside Si11)", "note": "In HSE06 these two charges are never the lowest together.", "HSE06": 0.25, "HISS": 0.47, "TASK": 0.08, "r²SCAN": 0.07}, {"member": "in charge 0, 0.6 Å into the Si₀.₇₅Ge₀.₂₅ from interface 2, strained Si₀.₇₅Ge₀.₂₅(110) under SiO₂; in charge −1, 0.1 Å into the Si₀.₇₅Ge₀.₂₅ from interface 2, strained Si₀.₇₅Ge₀.₂₅(110) under SiO₂ (started beside O188)", "note": "In HSE06 these two charges are never the lowest together.", "HSE06": 0.3, "HISS": 0.59, "TASK": 0.04, "r²SCAN": 0.07}, {"member": "in charge 0, 0.6 Å into the Si₀.₇₅Ge₀.₂₅ from interface 2, strained Si₀.₇₅Ge₀.₂₅(110) under SiO₂; in charge −1, 0.1 Å into the Si₀.₇₅Ge₀.₂₅ from interface 2, strained Si₀.₇₅Ge₀.₂₅(110) under SiO₂ (started beside Si22)", "note": "In HSE06 these two charges are never the lowest together.", "HSE06": 0.3, "HISS": 0.59, "TASK": 0.04, "r²SCAN": 0.07}, {"member": "in charge 0, 8.5 Å into the Si₀.₇₅Ge₀.₂₅ from interface 2, strained Si₀.₇₅Ge₀.₂₅(110) under SiO₂; in charge −1, 8.5 Å into the Si₀.₇₅Ge₀.₂₅ from interface 2, strained Si₀.₇₅Ge₀.₂₅(110) under SiO₂ (started beside Si60)", "note": "In HSE06 these two charges are never the lowest together.", "HSE06": 0.23, "HISS": 0.41, "TASK": 0.08, "r²SCAN": 0.08}]}, {"quantity": "the level +1/−1, in eV over the valence edge of Si₀.₇₅Ge₀.₂₅", "methods_and_checks": ["Plane-wave PAW DFT, with waves that fade out about a cutoff of 510 eV and end at 561, the one k-point (¼, ¼, ¼) and 0.01 eV of Gaussian smearing. The meta-GGA r²SCAN and the screened hybrid HSE06 each relaxed all the atoms, at a fixed lattice. Each cell is a periodic stack of 200 to 350 atoms or so, and a charge's images are corrected for in a model of layered dielectrics. Each charge has the lowest form that a search found near that site with the charge kept at the defect. Where a level lies outside the stack's gap, one of its charges is only metastable, and may lie several eV over a form that gives its carrier to the bands. A layer's band edges are calculated apart, in the same functional on a k-mesh, and lined up by the potential at its inner atoms. They are the bulk material's, and lack a thin layer's confinement, though a monolayer's are those of the lone sheet. A crystal's have r²SCAN's shift from spin–orbit coupling, which nothing else has, and a glass's lie in the tails of its bands. Against 10 measured levels of dangling bonds at Si and SiC under SiO₂, HSE06 was 0.58 eV off on average (28% of the gap). That failed our check, as it did no better between like cases than predicting no change. On Si its +1/0 levels were on average 0.31 eV too low (28%), and its 0/−1 levels 0.13 eV too high (12%). On SiC those of a C adatom over a second-layer C, which may not be the measured centre, were 2.01 eV too high (62%). Against 46 measured levels of main-group defects in bulk crystals, placed in the middle of such stacks' channels, HSE06 gave a value for 43, and was 0.13 eV off on average (7% of the gap). That missed our marks, but beat predicting no change between like cases. Against 24 measured levels of transition metals placed likewise, HSE06 was 0.18 eV off on average (13% of the gap). That passed our check. Against 9 measured levels in insulators, which are less surely assigned, HSE06 gave a value for 7, and was 0.54 eV off on average (8% of the insulator's calculated gap), mostly too low. That missed our marks, but beat predicting no change between like cases. Against 36 measured valence offsets at insulators, HSE06 was 0.73 eV off on average (36% of their size), mostly too low. That missed our marks, but beat predicting no change between like cases. HSE06's isotropic hyperfine couplings were a median of 22% from 9 measured ones. That missed our marks, but beat predicting no change between like cases."], "members": [{"member": "in charge +1, 4.9 Å into the amorphous SiO₂ from interface 2, strained Si₀.₇₅Ge₀.₂₅(110) under SiO₂; in charge −1, 5.9 Å into the amorphous SiO₂ from interface 1, strained Si₀.₇₅Ge₀.₂₅(110) under SiO₂ (started beside O201)", "HSE06": 0.94, "HISS": 1.17, "TASK": 0.42, "r²SCAN": 0.61}, {"member": "in charge +1, 3.0 Å into the amorphous SiO₂ from interface 2, strained Si₀.₇₅Ge₀.₂₅(110) under SiO₂; in charge −1, 1.8 Å into the amorphous SiO₂ from interface 2, strained Si₀.₇₅Ge₀.₂₅(110) under SiO₂ (started beside O199)", "HSE06": 1.02, "HISS": 1.25, "r²SCAN": 0.7}, {"member": "in charge +1, 1.3 Å into the amorphous SiO₂ from interface 2, strained Si₀.₇₅Ge₀.₂₅(110) under SiO₂; in charge −1, 0.0 Å into the amorphous SiO₂ from interface 2, strained Si₀.₇₅Ge₀.₂₅(110) under SiO₂ (started beside O221)", "note": "In charge −1 the atoms ended in different forms in HSE06 and r²SCAN, so part of their difference is one of structure.", "HSE06": 0.56, "HISS": 0.78, "TASK": 0.22, "r²SCAN": 0.26}, {"member": "in charge +1, 1.2 Å into the amorphous SiO₂ from interface 2, strained Si₀.₇₅Ge₀.₂₅(110) under SiO₂; in charge −1, 0.1 Å into the Si₀.₇₅Ge₀.₂₅ from interface 2, strained Si₀.₇₅Ge₀.₂₅(110) under SiO₂ (started beside O188)", "HSE06": 0.6, "HISS": 0.85, "TASK": 0.21, "r²SCAN": 0.27}, {"member": "in charge +1, 1.2 Å into the Si₀.₇₅Ge₀.₂₅ from interface 2, strained Si₀.₇₅Ge₀.₂₅(110) under SiO₂; in charge −1, 0.1 Å into the Si₀.₇₅Ge₀.₂₅ from interface 2, strained Si₀.₇₅Ge₀.₂₅(110) under SiO₂ (started beside Si11)", "TASK": 0.28, "r²SCAN": 0.22}, {"member": "in charge +1, 1.4 Å into the Si₀.₇₅Ge₀.₂₅ from interface 2, strained Si₀.₇₅Ge₀.₂₅(110) under SiO₂; in charge −1, 0.1 Å into the Si₀.₇₅Ge₀.₂₅ from interface 2, strained Si₀.₇₅Ge₀.₂₅(110) under SiO₂ (started beside Si22)", "TASK": 0.2, "r²SCAN": 0.2}, {"member": "in charge +1, 7.8 Å into the Si₀.₇₅Ge₀.₂₅ from interface 2, strained Si₀.₇₅Ge₀.₂₅(110) under SiO₂; in charge −1, 8.5 Å into the Si₀.₇₅Ge₀.₂₅ from interface 2, strained Si₀.₇₅Ge₀.₂₅(110) under SiO₂ (started beside Si60)", "HSE06": 0.47, "HISS": 0.73, "TASK": 0.33, "r²SCAN": 0.27}]}, {"quantity": "the formation energy of charge 0, in eV, with atoms exchanged with their elements", "methods_and_checks": ["Plane-wave PAW DFT, with waves that fade out about a cutoff of 510 eV and end at 561, the one k-point (¼, ¼, ¼) and 0.01 eV of Gaussian smearing. The meta-GGA r²SCAN and the screened hybrid HSE06 each relaxed all the atoms, at a fixed lattice. Each cell is a periodic stack of 200 to 350 atoms or so, and a charge's images are corrected for in a model of layered dielectrics. Each charge has the lowest form that a search found near that site with the charge kept at the defect. Where a level lies outside the stack's gap, one of its charges is only metastable, and may lie several eV over a form that gives its carrier to the bands. A layer's band edges are calculated apart, in the same functional on a k-mesh, and lined up by the potential at its inner atoms. They are the bulk material's, and lack a thin layer's confinement, though a monolayer's are those of the lone sheet. A crystal's have r²SCAN's shift from spin–orbit coupling, which nothing else has, and a glass's lie in the tails of its bands. Against 10 measured levels of dangling bonds at Si and SiC under SiO₂, HSE06 was 0.58 eV off on average (28% of the gap). That failed our check, as it did no better between like cases than predicting no change. On Si its +1/0 levels were on average 0.31 eV too low (28%), and its 0/−1 levels 0.13 eV too high (12%). On SiC those of a C adatom over a second-layer C, which may not be the measured centre, were 2.01 eV too high (62%). Against 46 measured levels of main-group defects in bulk crystals, placed in the middle of such stacks' channels, HSE06 gave a value for 43, and was 0.13 eV off on average (7% of the gap). That missed our marks, but beat predicting no change between like cases. Against 24 measured levels of transition metals placed likewise, HSE06 was 0.18 eV off on average (13% of the gap). That passed our check. Against 9 measured levels in insulators, which are less surely assigned, HSE06 gave a value for 7, and was 0.54 eV off on average (8% of the insulator's calculated gap), mostly too low. That missed our marks, but beat predicting no change between like cases. Against 36 measured valence offsets at insulators, HSE06 was 0.73 eV off on average (36% of their size), mostly too low. That missed our marks, but beat predicting no change between like cases. HSE06's isotropic hyperfine couplings were a median of 22% from 9 measured ones. That missed our marks, but beat predicting no change between like cases."], "members": [{"member": "5.2 Å into the amorphous SiO₂ from interface 2, strained Si₀.₇₅Ge₀.₂₅(110) under SiO₂ (started beside O199)", "HSE06": 2.38, "HISS": 2.36, "r²SCAN": 2.3}, {"member": "5.2 Å into the amorphous SiO₂ from interface 2, strained Si₀.₇₅Ge₀.₂₅(110) under SiO₂ (started beside O201)", "HSE06": 2.38, "HISS": 2.36, "r²SCAN": 2.3}, {"member": "0.1 Å into the Si₀.₇₅Ge₀.₂₅ from interface 2, strained Si₀.₇₅Ge₀.₂₅(110) under SiO₂ (started beside Si11)", "HSE06": 1.47, "HISS": 1.52, "r²SCAN": 1.35}, {"member": "0.1 Å into the Si₀.₇₅Ge₀.₂₅ from interface 2, strained Si₀.₇₅Ge₀.₂₅(110) under SiO₂ (started beside O221)", "note": "In charge −1 the atoms ended in different forms in HSE06 and r²SCAN, so part of their difference is one of structure.", "HSE06": 1.47, "HISS": 1.52, "r²SCAN": 1.35}, {"member": "0.6 Å into the Si₀.₇₅Ge₀.₂₅ from interface 2, strained Si₀.₇₅Ge₀.₂₅(110) under SiO₂ (started beside O188)", "HSE06": 1.52, "HISS": 1.55, "r²SCAN": 1.4}, {"member": "0.6 Å into the Si₀.₇₅Ge₀.₂₅ from interface 2, strained Si₀.₇₅Ge₀.₂₅(110) under SiO₂ (started beside Si22)", "HSE06": 1.52, "HISS": 1.55, "r²SCAN": 1.4}, {"member": "8.5 Å into the Si₀.₇₅Ge₀.₂₅ from interface 2, strained Si₀.₇₅Ge₀.₂₅(110) under SiO₂ (started beside Si60)", "HSE06": 1.8, "HISS": 1.98, "r²SCAN": 1.73}], "agreement": {"margin": 0.05, "all methods": {"on_each_member's_sign": {"agree": 7, "disagree": 0}, "on_each_pair's_order": {"agree": 14, "disagree": 0, "too_close_to_tell": 7}}, "HISS against HSE06": {"on_each_member's_sign": {"agree": 7, "disagree": 0}, "on_each_pair's_order": {"agree": 14, "disagree": 0, "too_close_to_tell": 7}, "mean_difference": 0.0429, "mean_absolute_difference_as_percent_of_the_mean_size": 3.0, "mean_absolute_difference_in_changes_between_members_as_percent_of_their_mean_size": 15.7}, "r²SCAN against HSE06": {"on_each_member's_sign": {"agree": 7, "disagree": 0}, "on_each_pair's_order": {"agree": 14, "disagree": 0, "too_close_to_tell": 7}, "mean_difference": -0.101, "mean_absolute_difference_as_percent_of_the_mean_size": 5.7, "mean_absolute_difference_in_changes_between_members_as_percent_of_their_mean_size": 5.6}}}, {"quantity": "the level +1/0, in eV over the valence edge of Si₀.₇₅Ge₀.₂₅", "methods_and_checks": ["Plane-wave PAW DFT, with waves that fade out about a cutoff of 510 eV and end at 561, the one k-point (¼, ¼, ¼) and 0.01 eV of Gaussian smearing. The meta-GGA r²SCAN and the screened hybrid HSE06 each relaxed all the atoms, at a fixed lattice. Each cell is a periodic stack of 200 to 350 atoms or so, and a charge's images are corrected for in a model of layered dielectrics. Each charge has the lowest form that a search found near that site with the charge kept at the defect. Where a level lies outside the stack's gap, one of its charges is only metastable, and may lie several eV over a form that gives its carrier to the bands. A layer's band edges are calculated apart, in the same functional on a k-mesh, and lined up by the potential at its inner atoms. They are the bulk material's, and lack a thin layer's confinement, though a monolayer's are those of the lone sheet. A crystal's have r²SCAN's shift from spin–orbit coupling, which nothing else has, and a glass's lie in the tails of its bands. Against 10 measured levels of dangling bonds at Si and SiC under SiO₂, HSE06 was 0.58 eV off on average (28% of the gap). That failed our check, as it did no better between like cases than predicting no change. On Si its +1/0 levels were on average 0.31 eV too low (28%), and its 0/−1 levels 0.13 eV too high (12%). On SiC those of a C adatom over a second-layer C, which may not be the measured centre, were 2.01 eV too high (62%). Against 46 measured levels of main-group defects in bulk crystals, placed in the middle of such stacks' channels, HSE06 gave a value for 43, and was 0.13 eV off on average (7% of the gap). That missed our marks, but beat predicting no change between like cases. Against 24 measured levels of transition metals placed likewise, HSE06 was 0.18 eV off on average (13% of the gap). That passed our check. Against 9 measured levels in insulators, which are less surely assigned, HSE06 gave a value for 7, and was 0.54 eV off on average (8% of the insulator's calculated gap), mostly too low. That missed our marks, but beat predicting no change between like cases. Against 36 measured valence offsets at insulators, HSE06 was 0.73 eV off on average (36% of their size), mostly too low. That missed our marks, but beat predicting no change between like cases. HSE06's isotropic hyperfine couplings were a median of 22% from 9 measured ones. That missed our marks, but beat predicting no change between like cases."], "members": [{"member": "in charge +1, 4.9 Å into the amorphous SiO₂ from interface 2, strained Si₀.₇₅Ge₀.₂₅(110) under SiO₂; in charge 0, 5.2 Å into the amorphous SiO₂ from interface 2, strained Si₀.₇₅Ge₀.₂₅(110) under SiO₂ (started beside O201)", "note": "In HSE06 these two charges are never the lowest together.", "HSE06": 1.5, "HISS": 1.63, "TASK": 0.82, "r²SCAN": 1.1}, {"member": "in charge +1, 3.0 Å into the amorphous SiO₂ from interface 2, strained Si₀.₇₅Ge₀.₂₅(110) under SiO₂; in charge 0, 5.2 Å into the amorphous SiO₂ from interface 2, strained Si₀.₇₅Ge₀.₂₅(110) under SiO₂ (started beside O199)", "note": "In HSE06 these two charges are never the lowest together.", "TASK": 1.27, "r²SCAN": 1.32}, {"member": "in charge +1, 1.3 Å into the amorphous SiO₂ from interface 2, strained Si₀.₇₅Ge₀.₂₅(110) under SiO₂; in charge 0, 0.1 Å into the Si₀.₇₅Ge₀.₂₅ from interface 2, strained Si₀.₇₅Ge₀.₂₅(110) under SiO₂ (started beside O221)", "note": "In HSE06 these two charges are never the lowest together. In charge −1 the atoms ended in different forms in HSE06 and r²SCAN, so part of their difference is one of structure.", "HSE06": 0.89, "HISS": 1.1, "TASK": 0.32, "r²SCAN": 0.46}, {"member": "in charge +1, 1.2 Å into the amorphous SiO₂ from interface 2, strained Si₀.₇₅Ge₀.₂₅(110) under SiO₂; in charge 0, 0.6 Å into the Si₀.₇₅Ge₀.₂₅ from interface 2, strained Si₀.₇₅Ge₀.₂₅(110) under SiO₂ (started beside O188)", "note": "In HSE06 these two charges are never the lowest together.", "HSE06": 0.91, "HISS": 1.1, "TASK": 0.39, "r²SCAN": 0.47}, {"member": "in charge +1, 1.2 Å into the Si₀.₇₅Ge₀.₂₅ from interface 2, strained Si₀.₇₅Ge₀.₂₅(110) under SiO₂; in charge 0, 0.1 Å into the Si₀.₇₅Ge₀.₂₅ from interface 2, strained Si₀.₇₅Ge₀.₂₅(110) under SiO₂ (started beside Si11)", "note": "In HSE06 these two charges are never the lowest together.", "TASK": 0.47, "r²SCAN": 0.37}, {"member": "in charge +1, 1.4 Å into the Si₀.₇₅Ge₀.₂₅ from interface 2, strained Si₀.₇₅Ge₀.₂₅(110) under SiO₂; in charge 0, 0.6 Å into the Si₀.₇₅Ge₀.₂₅ from interface 2, strained Si₀.₇₅Ge₀.₂₅(110) under SiO₂ (started beside Si22)", "note": "In HSE06 these two charges are never the lowest together.", "HSE06": 0.6, "HISS": 0.79, "TASK": 0.35, "r²SCAN": 0.32}, {"member": "in charge +1, 7.8 Å into the Si₀.₇₅Ge₀.₂₅ from interface 2, strained Si₀.₇₅Ge₀.₂₅(110) under SiO₂; in charge 0, 8.5 Å into the Si₀.₇₅Ge₀.₂₅ from interface 2, strained Si₀.₇₅Ge₀.₂₅(110) under SiO₂ (started beside Si60)", "note": "In HSE06 these two charges are never the lowest together.", "HSE06": 0.71, "HISS": 1.05, "TASK": 0.58, "r²SCAN": 0.46}]}, {"quantity": "the formation energy of charge +1, in eV, with atoms exchanged with their elements and the Fermi level at the valence edge of Si₀.₇₅Ge₀.₂₅", "methods_and_checks": ["Plane-wave PAW DFT, with waves that fade out about a cutoff of 510 eV and end at 561, the one k-point (¼, ¼, ¼) and 0.01 eV of Gaussian smearing. The meta-GGA r²SCAN and the screened hybrid HSE06 each relaxed all the atoms, at a fixed lattice. Each cell is a periodic stack of 200 to 350 atoms or so, and a charge's images are corrected for in a model of layered dielectrics. Each charge has the lowest form that a search found near that site with the charge kept at the defect. Where a level lies outside the stack's gap, one of its charges is only metastable, and may lie several eV over a form that gives its carrier to the bands. A layer's band edges are calculated apart, in the same functional on a k-mesh, and lined up by the potential at its inner atoms. They are the bulk material's, and lack a thin layer's confinement, though a monolayer's are those of the lone sheet. A crystal's have r²SCAN's shift from spin–orbit coupling, which nothing else has, and a glass's lie in the tails of its bands. Against 10 measured levels of dangling bonds at Si and SiC under SiO₂, HSE06 was 0.58 eV off on average (28% of the gap). That failed our check, as it did no better between like cases than predicting no change. On Si its +1/0 levels were on average 0.31 eV too low (28%), and its 0/−1 levels 0.13 eV too high (12%). On SiC those of a C adatom over a second-layer C, which may not be the measured centre, were 2.01 eV too high (62%). Against 46 measured levels of main-group defects in bulk crystals, placed in the middle of such stacks' channels, HSE06 gave a value for 43, and was 0.13 eV off on average (7% of the gap). That missed our marks, but beat predicting no change between like cases. Against 24 measured levels of transition metals placed likewise, HSE06 was 0.18 eV off on average (13% of the gap). That passed our check. Against 9 measured levels in insulators, which are less surely assigned, HSE06 gave a value for 7, and was 0.54 eV off on average (8% of the insulator's calculated gap), mostly too low. That missed our marks, but beat predicting no change between like cases. Against 36 measured valence offsets at insulators, HSE06 was 0.73 eV off on average (36% of their size), mostly too low. That missed our marks, but beat predicting no change between like cases. HSE06's isotropic hyperfine couplings were a median of 22% from 9 measured ones. That missed our marks, but beat predicting no change between like cases."], "members": [{"member": "4.9 Å into the amorphous SiO₂ from interface 2, strained Si₀.₇₅Ge₀.₂₅(110) under SiO₂ (started beside O201)", "HISS": 0.73, "r²SCAN": 1.21}, {"member": "3.0 Å into the amorphous SiO₂ from interface 2, strained Si₀.₇₅Ge₀.₂₅(110) under SiO₂ (started beside O199)", "r²SCAN": 0.98}, {"member": "1.3 Å into the amorphous SiO₂ from interface 2, strained Si₀.₇₅Ge₀.₂₅(110) under SiO₂ (started beside O221)", "note": "In charge −1 the atoms ended in different forms in HSE06 and r²SCAN, so part of their difference is one of structure.", "HSE06": 0.58, "HISS": 0.42, "r²SCAN": 0.9}, {"member": "1.2 Å into the amorphous SiO₂ from interface 2, strained Si₀.₇₅Ge₀.₂₅(110) under SiO₂ (started beside O188)", "HSE06": 0.61, "r²SCAN": 0.93}, {"member": "1.2 Å into the Si₀.₇₅Ge₀.₂₅ from interface 2, strained Si₀.₇₅Ge₀.₂₅(110) under SiO₂ (started beside Si11)", "r²SCAN": 0.98}, {"member": "1.4 Å into the Si₀.₇₅Ge₀.₂₅ from interface 2, strained Si₀.₇₅Ge₀.₂₅(110) under SiO₂ (started beside Si22)", "HSE06": 0.91, "HISS": 0.76, "r²SCAN": 1.07}, {"member": "7.8 Å into the Si₀.₇₅Ge₀.₂₅ from interface 2, strained Si₀.₇₅Ge₀.₂₅(110) under SiO₂ (started beside Si60)", "HSE06": 1.09, "HISS": 0.93, "r²SCAN": 1.26}]}]}